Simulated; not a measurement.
{"property": "core-level binding energies and their shifts (XPS)", "surface": "hydroxylated bixbyite Y₂O₃(111), with 3.1 bridging OH per nm²", "species": "AcOH (acetic acid), after a reaction on the surface. It is split into C2H3O2 (bonded to the surface's Y) and H (bonded to the surface's O). Within the adsorbate 1 O–H bond opened.", "structure_from": "r²SCAN+rVV10 in our DFT code relaxed it, after a search with a learned potential. That search was for the whole adsorbate and met this product on the way, so other products may lie lower, and the barrier to it wasn't calculated. In that functional it lies at -2.75 eV from the clean slab and the free adsorbate.", "series": ["Core levels of the products of the adsorption of AcOH on hydroxylated crystalline oxides, changing the oxide", "Core levels of the products of the adsorption of AcOH on bixbyite Y₂O₃(111), changing how the surface is ended"], "slab": "The slab was cut from the bulk crystal, with 3 trilayers, of which the lowest is held. Water was split on it, at places that were sought with the learned potential PET-MAD and ranked in r²SCAN+rVV10. Its back has the same ending, which is held too. Here its cell has 16 H, 80 O, 48 Y and 2 C in all, on 1.94 nm², which makes 0.52 of the added species per nm².", "definition": "A binding energy is the energy that takes one electron out of that atom's core shell, with the other electrons relaxed and the nuclei held, as in the main line of an X-ray photoelectron spectrum (XPS). It counts from the clean face's vacuum level, with the substrate's own lines held where they are on the clean face, as spectra are aligned in practice. A measured spectrum counts from the sample's Fermi level, and so lies several eV lower, so it's the distances between the lines here, the substrate's included, that compare with one. A shift is this line less the other, so that a positive one is a higher binding energy. Its initial-state part is the change in the depth of the shell's Kohn–Sham level without a hole, and its final-state part is the rest, which is negative where the hole is better screened. Satellites, multiplets and vibrations are left out.", "method": "Plane-wave PAW DFT in VASP 6.6.1, in r²SCAN, HSE06 and PBEsol, all on that one structure, with a cutoff of 450 eV, real-space projectors, Gaussian smearing of 0.05 eV, the Γ point, and the Coulomb kernel cut off across the vacuum. The PAW files are H, O, Y_sv and C. Each energy is the difference of two self-consistent total energies, with and without the hole (ΔSCF). The hole is spherical and has no spin, and the rest of the core is frozen. The runs have no spin. The electron leaves the slab. Our own classical correction turns the thin slab, with a hole in every cell, into a thick solid with one hole. It treats the hole as a charge in a layered dielectric (after Komsa and Pasquarello, Phys. Rev. Lett. 110, 095505, 2013), whose permittivity is the slab's own answer to a field in r²SCAN. With a hole the bands' fillings are held, with few or no empty bands, so VASP's warnings of too few bands and of their order are expected. The energy is minimised until a step gains under 3 meV, or for at most 16 steps (twice, if those still gain over 30), in PBEsol from the ground state's orbitals, and then in each other functional from the last one's. That aims at the state which grows out of the ground state, though where the hole pulls an empty level down, electrons can drift into it. Charges are Bader's, from critic2, and count the hole's own. They're only a rough guide to a shift, since a hole makes its atom's basin swell, and the border between two atoms of one element moves easily. So a species' gain of Bader electrons overstates what the hole draws from the slab, most of all where its atom is bonded to the surface. A bond here is a distance within about 0.4 Å of the sum of two covalent radii.", "scale": "The calculation gives only differences, so each functional is made to match one measured line of each element, which no shift depends on: O 1s at 539.9 eV in H2O gas (as given by Ozaki et al., 2016); C 1s at 290.84 eV in CH4 gas (as given by Wang and Chong, 2025); Y 3d5/2 at 155.8 eV from the Fermi level in yttrium (as given by the X-Ray Data Booklet), with HSE06 made to match r²SCAN on YCp3 gas instead. ", "known_errors": "Our lab check was on OH, water and small molecules on oxides, half of them on TiO₂. r²SCAN missed 14 measured shifts between two lines of one element in one sample by 0.30 eV on average, or 11% of their mean size (HSE06 by 0.31 eV and PBEsol by 0.29 eV), and by 1.1 at most, and had the right sign in 14 of the 14 of 0.2 eV or more. It missed 4 distances between lines of unlike elements by 0.34 eV on average, or 0.16% (HSE06 by 0.26 eV and PBEsol by 0.53 eV), and by 0.5 at most. That met our own marks. It had no case like this one, with such a species on this sort of substrate, so these values' errors may be larger. A transition metal's own line in a compound is less sure: r²SCAN missed 6 measured shifts of Ti, Cr, Fe and Co between gases by 0.45 eV on average, or 18% (HSE06 by 0.30 eV). The scale of Y is set in a metallic crystal, and carries over to other materials less well. On such scales r²SCAN's binding energies of gases were off from measurements by -0.1 to +0.1 eV for Sn, -1.2 to -0.3 eV for Ti, -1.1 to -0.3 eV for Cr, +0.3 to +0.4 eV for Fe and +0.2 to +0.9 eV for Co (at most 0.3%), and no other element was tested. A distance between such a line and another element's has that error too, and shifts between like compounds should be surer. On the molecules by which we chose the PAW files, r²SCAN's shifts differed on average from those of all-electron PySCF, whose whole core relaxes, by 0.03 eV for O (2%; 8 molecules; 0.05 eV in the final-state part alone), 0.05 eV for C (1%; 10 molecules; 0.03 eV in the final-state part alone) and 0.01 eV for Y (1%; 3 molecules; 0.03 eV in the final-state part alone). In tests on a few insulators and semiconductors, a line moved by 0.03 eV on average and 0.16 at most with the holes twice as far apart, at the same coverage (21 holes, in PBEsol); by 0.03 eV on average and 0.10 at most with a thicker slab (9 holes, in PBEsol); by 0.01 eV on average and 0.08 at most with a finer k-mesh (15 holes, in PBEsol); by 0.03 eV on average and 0.13 at most with a cutoff of 600 eV and exact projectors (9 holes, in r²SCAN). Between our thin slabs of one compound, the distance of the substrate's own lines from each other varies by up to about 0.4 eV (0.7 in SrTiO₃). No shift of a surface species from a free molecule was checked against measurements, and such a one also has the error of the face's vacuum level. The lines are for this coverage, and include the field of the species in the other cells. In three PBEsol tests outside metals, a quarter of the coverage moved a line by 0.14 to 0.37 eV, or 14 to 27% of the species' change to the vacuum level. A line also depends on its structure: bonds 0.02 Å shorter moved one molecule's Hf 4f by 0.22 eV.", "substrate": {"about": "Its own lines are of a hole on one atom near the clean slab's middle, which is only 4 Å under its outermost atoms, moved by their initial-state shifts to the mean of that element's atoms there.", "binding_energy_eV": {"Y 3d5/2": {"r²SCAN": 159.92, "HSE06": 160.01, "PBEsol": 159.85}, "O 1s": {"r²SCAN": 532.89, "HSE06": 532.81, "PBEsol": 533.15}}, "standard_deviation_of_those_atoms'_levels_in_r²SCAN_eV": {"Y": 0.16, "O": 0.09}, "electronic_permittivity_in_the_slab's_middle_in_r²SCAN": 3.9, "change_of_the_vacuum_level_from_the_clean_face's_in_r²SCAN_eV": -0.01}, "lines": [{"line": "O 1s", "atom": "O1", "which_is": "O in C2H3O2, bonded to C, and to 2 Y of the surface", "atoms_like_it_with_itself": 1, "bond_lengths_ang": {"C": [1.27], "surface Y": [2.62, 2.64]}, "height_over_the_clean_face's_outermost_heavy_atom_ang": 0.1, "binding_energy_eV": {"r²SCAN": 535.88, "HSE06": 535.83, "PBEsol": 535.92}, "shifts": [{"from": "the substrate's own line", "eV": {"r²SCAN": 2.99, "HSE06": 3.02, "PBEsol": 2.77}, "initial-state_part_in_r²SCAN_eV": 1.78, "final-state_part_in_r²SCAN_eV": 1.21}, {"from": "free AcOH's O bonded to C", "eV": {"r²SCAN": -2.3, "HSE06": -2.37, "PBEsol": -2.34}, "initial-state_part_in_r²SCAN_eV": -0.54, "final-state_part_in_r²SCAN_eV": -1.76}], "in_r²SCAN": {"bader_charge_without_and_with_the_hole_e": [-1.33, -0.76], "species'_gain_of_bader_electrons_with_the_hole": 0.14, "correction_for_the_hole's_images_already_included_eV": 1.84}}, {"line": "C 1s", "atom": "C2", "which_is": "C in C2H3O2, bonded to 2 O and C", "atoms_like_it_with_itself": 1, "bond_lengths_ang": {"O": [1.25, 1.27], "C": [1.51]}, "height_over_the_clean_face's_outermost_heavy_atom_ang": 1.0, "doubt": "Its energy was slow to settle, probably as electrons drifted into a level that the hole pulls down. So every functional's value may include some or all of that transfer, and a measured line may be split, or lie higher. ", "binding_energy_eV": {"r²SCAN": 292.72, "HSE06": 293.07, "PBEsol": 292.6}, "shifts": [{"from": "free AcOH's C bonded to 2 O and C", "eV": {"r²SCAN": -2.54, "HSE06": -2.4, "PBEsol": -2.57}, "initial-state_part_in_r²SCAN_eV": -0.61, "final-state_part_in_r²SCAN_eV": -1.93}], "in_r²SCAN": {"bader_charge_without_and_with_the_hole_e": [1.67, 0.43], "species'_gain_of_bader_electrons_with_the_hole": 0.33, "correction_for_the_hole's_images_already_included_eV": 1.82}}, {"line": "O 1s", "atom": "O3", "which_is": "O in C2H3O2, bonded to C, and to Y of the surface", "atoms_like_it_with_itself": 1, "bond_lengths_ang": {"C": [1.25], "surface Y": [2.39]}, "height_over_the_clean_face's_outermost_heavy_atom_ang": 0.8, "binding_energy_eV": {"r²SCAN": 536.05, "HSE06": 536.02, "PBEsol": 536.1}, "shifts": [{"from": "the substrate's own line", "eV": {"r²SCAN": 3.16, "HSE06": 3.21, "PBEsol": 2.95}, "initial-state_part_in_r²SCAN_eV": 1.85, "final-state_part_in_r²SCAN_eV": 1.31}, {"from": "free AcOH's O bonded to C", "eV": {"r²SCAN": -2.14, "HSE06": -2.18, "PBEsol": -2.16}, "initial-state_part_in_r²SCAN_eV": -0.47, "final-state_part_in_r²SCAN_eV": -1.67}], "in_r²SCAN": {"bader_charge_without_and_with_the_hole_e": [-1.28, -0.73], "species'_gain_of_bader_electrons_with_the_hole": 0.15, "correction_for_the_hole's_images_already_included_eV": 1.86}}, {"line": "C 1s", "atom": "C4", "which_is": "C in C2H3O2, bonded to 3 H and C", "atoms_like_it_with_itself": 1, "bond_lengths_ang": {"H": [1.09, 1.09, 1.09], "C": [1.51]}, "height_over_the_clean_face's_outermost_heavy_atom_ang": 2.5, "binding_energy_eV": {"r²SCAN": 289.94, "HSE06": 289.99, "PBEsol": 289.9}, "shifts": [{"from": "free AcOH's C bonded to 3 H and C", "eV": {"r²SCAN": -1.64, "HSE06": -1.62, "PBEsol": -1.66}, "initial-state_part_in_r²SCAN_eV": -0.53, "final-state_part_in_r²SCAN_eV": -1.11}], "in_r²SCAN": {"bader_charge_without_and_with_the_hole_e": [-0.02, -1.1], "species'_gain_of_bader_electrons_with_the_hole": 0.1, "correction_for_the_hole's_images_already_included_eV": 2.06}}, {"line": "Y 3d5/2", "atom": "Y5", "which_is": "surface Y bonded to 5 O, and to O of the species", "atoms_like_it_with_itself": 2, "bond_lengths_ang": {"O": [2.17, 2.27, 2.28, 2.31, 2.48], "species O": [2.39]}, "height_over_the_clean_face's_outermost_heavy_atom_ang": -1.5, "binding_energy_eV": {"r²SCAN": 160.49, "HSE06": 160.62, "PBEsol": 160.37}, "shifts": [{"from": "the substrate's own line", "eV": {"r²SCAN": 0.57, "HSE06": 0.61, "PBEsol": 0.52}, "initial-state_part_in_r²SCAN_eV": 0.53, "final-state_part_in_r²SCAN_eV": 0.04}], "in_r²SCAN": {"bader_charge_without_and_with_the_hole_e": [2.23, 2.55], "correction_for_the_hole's_images_already_included_eV": 1.64}}, {"line": "O 1s", "atom": "O6", "which_is": "surface O bonded to H and 3 Y", "atoms_like_it_with_itself": 1, "bond_lengths_ang": {"H": [0.96], "Y": [2.35, 2.41, 2.48]}, "height_over_the_clean_face's_outermost_heavy_atom_ang": -0.6, "binding_energy_eV": {"r²SCAN": 535.76, "HSE06": 535.72, "PBEsol": 535.77}, "shifts": [{"from": "the substrate's own line", "eV": {"r²SCAN": 2.86, "HSE06": 2.91, "PBEsol": 2.62}, "initial-state_part_in_r²SCAN_eV": 1.54, "final-state_part_in_r²SCAN_eV": 1.32}], "in_r²SCAN": {"bader_charge_without_and_with_the_hole_e": [-1.41, -0.85], "correction_for_the_hole's_images_already_included_eV": 1.7}}, {"line": "Y 3d5/2", "atom": "Y7", "which_is": "surface Y bonded to 6 O, and to O of the species", "atoms_like_it_with_itself": 1, "bond_lengths_ang": {"O": [2.22, 2.27, 2.28, 2.29, 2.33, 2.94], "species O": [2.62]}, "height_over_the_clean_face's_outermost_heavy_atom_ang": -1.5, "binding_energy_eV": {"r²SCAN": 160.42, "HSE06": 160.53, "PBEsol": 160.32}, "shifts": [{"from": "the substrate's own line", "eV": {"r²SCAN": 0.5, "HSE06": 0.51, "PBEsol": 0.47}, "initial-state_part_in_r²SCAN_eV": 0.5, "final-state_part_in_r²SCAN_eV": 0.0}], "in_r²SCAN": {"bader_charge_without_and_with_the_hole_e": [2.23, 2.53], "correction_for_the_hole's_images_already_included_eV": 1.64}}], "agreement_of_the_functionals": {"shifts_whose_sign_they_agree_on": 9, "shifts_whose_sign_they_disagree_on": 0, "their_mean_span": "0.14 eV, or 7% of the shifts' mean size"}, "clean_face's_top_atoms'_binding_energies_in_r²SCAN_eV": ["O bonded to H and 3 Y, 0.0 Å deep: 535.30", "O bonded to H and 3 Y, 0.1 Å deep: 535.96", "Y bonded to 6 O, 1.6 Å deep: 160.32", "O bonded to 3 Y, 0.6 Å deep: 532.53", "Y bonded to 5 O, 1.2 Å deep: 160.03", "O bonded to 4 Y, 1.8 Å deep: 532.79"], "structure": {"about": "In Å, with z along the outward normal. The atoms with lines are numbered, and the rest of the species and the slab's nearest atoms follow.", "cell_ang": [[14.966, 0.0, 0.0], [-7.483, 12.961, 0.0], [0.0, 0.0, 23.0]], "atoms": ["O1 0.00 0.00 0.00", "C2 -0.03 -0.89 0.91", "O3 -0.21 -2.11 0.68", "C4 0.21 -0.44 2.33", "Y5 -0.26 -2.78 -1.61", "O6 -2.24 -3.98 -0.73", "Y7 1.99 0.50 -1.62", "H 1.28 -0.27 2.46", "H -0.11 -1.20 3.04", "H -0.30 0.50 2.52", "H -2.37 -4.12 0.22", "O 1.57 -1.71 -2.01", "O 0.17 1.68 -2.10", "O -2.01 -1.37 -1.96", "O 3.89 -0.56 -0.94", "O 0.12 -4.95 -2.22", "O 1.88 0.39 -3.91", "O -0.31 -2.61 -3.91", "O 3.64 2.01 -2.26", "Y -1.81 -6.09 -1.67", "H 1.62 -3.66 0.72", "Y -3.96 -2.45 -1.43", "Y -1.87 0.89 -1.64", "O 1.90 3.01 -0.09", "O 2.02 -3.99 -0.09", "O -3.67 -6.78 -0.72", "H 1.77 2.78 0.84", "O -3.76 -2.94 -3.63", "O -5.67 -3.84 -0.90", "Y -0.07 -4.77 -4.48", "Y 3.63 1.67 -4.48", "O -2.12 -5.65 -3.80", "Y 5.49 0.73 -1.60", "Y 1.79 -1.82 -4.29"]}, "run_times": ["the ground state of a slab in VASP, in PBEsol and then r²SCAN and then HSE06, with its answer to a field (146 atoms): 4,466 s on 16 vCPUs (AMD EPYC).", "a core hole of a slab in VASP, in PBEsol and then r²SCAN and then HSE06, 7 runs (146 atoms): 2,019 to 5,176 s each on 16 vCPUs (AMD EPYC, Intel Xeon)."]}